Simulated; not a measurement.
{"formula": "ScRhPdGa", "space_group": "I-4m2", "property": "electric field gradients and quadrupole couplings", "method": {"name": "r²SCAN", "program": "our DFT code", "known_error": "In our tests on 74 crystals, 83 quadrupole couplings of various elements lay typically 10% from the measured ones, and within 25% four times in five, though small ones can be far off."}, "notes": ["The gradients are for atoms at rest. Vzz is the tensor's principal value of largest size. A coupling is the size of eQVzz/h, for the isotope's tabulated quadrupole moment Q (Stone, IAEA, INDC(NDS)-0833, 2021).", "The gradient at Pd is what is left of large parts that cancel. In our repeats of gradients over 0.3 × 10²¹ V/m² that passed our other checks, our DFT code's and VASP's sizes differed by over a quarter at 3 of 36 sites of Pd and 12 of 55 of Pt."], "caution": "Some of these results are doubtful; see the notes after them.", "structure": {"cell": {"a": 4.189, "c": 6.98}, "sites": [["Sc", "2a", 0, 0, 0], ["Rh", "2c", 0, 0.5, 0.25], ["Pd", "2d", 0, 0.5, 0.75], ["Ga", "2b", 0, 0, 0.5]], "relaxed_in": "r²SCAN", "starting_structure": "a calculated one from the Alexandria database"}, "values": {"sites": {"Sc": {"Vzz_1e21_V_per_m2": -0.69, "asymmetry": 0.0, "isotope": "45Sc", "quadrupole_coupling_size_MHz": 3.67, "highest_NQR_line_MHz": 0.786}, "Rh": {"Vzz_1e21_V_per_m2": 2.38, "asymmetry": 0.0}, "Pd": {"Vzz_1e21_V_per_m2": 3.3, "asymmetry": 0.0, "isotope": "105Pd", "quadrupole_coupling_size_MHz": 52.7, "highest_NQR_line_MHz": 15.8}, "Ga": {"Vzz_1e21_V_per_m2": -1.11, "asymmetry": 0.0, "Vzz_axis": "along c", "isotope": "69Ga", "quadrupole_coupling_size_MHz": 4.58, "highest_NQR_line_MHz": 2.29}}}, "ground_state": {"method": "r²SCAN", "program": "our DFT code", "energy_above_hull_meV_per_atom": 30, "magnetic_order": "none"}, "notes_on_the_results": {"notes": ["By Löwdin's projections, Ga's p orbital along the axis of Vzz holds 0.88 electrons, and the two across it 0.81 each on average. These counts move charge from anions to cations, so they compare only between sites with like neighbours, and to about 0.03 electron. In our tests an imbalance of under 0.2 electron followed the gradient poorly.", "At Sc, Rh and Pd, a coarser mesh of k-points may change the gradient by up to a quarter, or by 0.04 × 10²¹ V/m² where it is small."]}, "run_times": {"this_property": ["Our DFT code, r²SCAN single point with electric field gradients (4 atoms, 16,384 k-points): 26 s on 16 vCPUs (AMD EPYC).", "Our DFT code, r²SCAN single point with electric field gradients (4 atoms, 6,400 k-points): 44 s on 4 vCPUs (AMD EPYC).", "Our DFT code, r²SCAN single point (4 atoms, 3,456 k-points): 28 s on 4 vCPUs (AMD EPYC).", "Together these used 12 vCPU-minutes."]}}